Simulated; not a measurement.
{"formula": "BaSrCa2In2", "space_group": "P-3m1", "property": "plasma frequency and Fermi velocity", "method": {"name": "r²SCAN", "program": "The DFT code and BoltzTraP2 26.3.1", "known_error": "In our tests on 28 metals, its plasma frequencies missed the measured ones by 13% in the median and were mostly too high, most of all in the magnets Fe and FeSn, at 1.7 and 2.6 times the measured."}, "notes": ["BoltzTraP2 interpolated the bands from 131 irreducible k-points. The sums over the Fermi surface are at 300 K, without spin–orbit coupling. The plasma frequency is Drude's, unscreened. All electrons are taken to have one mean free path λ, which isn't calculated. Correlations that make electrons heavier are left out.", "These are the figures of the magnetic order that is given, and can change much with that order."], "caution": "The crystal's structure or ground state is in some doubt; see the notes after the results.", "values": {"plasma_frequency_eV": 2.06, "rms_fermi_velocity_1e5_m_per_s": 2.89, "resistivity_times_mean_free_path_1e-16_ohm_m2": 36.3, "lowest_plasma_frequency_eV": 1.97, "highest_plasma_frequency_eV": 2.23, "resistivity_times_mean_free_path_along_best_axis_1e-16_ohm_m2": 29.8, "resistivity_times_mean_free_path_along_worst_axis_1e-16_ohm_m2": 40.8, "spin_polarisation_of_current_percent": -30}, "structure": {"cell": {"a": 5.684, "c": 7.98}, "sites": [["Ba", "1a", 0, 0, 0], ["Sr", "1b", 0, 0, 0.5], ["Ca", "2d", "1/3", "2/3", 0.2837], ["In", "2d", "1/3", "2/3", 0.7315]], "relaxed_in": "r²SCAN", "starting_structure": "a calculated one from the Alexandria database"}, "ground_state": {"method": "r²SCAN", "program": "dft", "energy_above_hull_meV_per_atom": 59, "magnetic_order": "ferromagnetic", "kind_of_order_is_decided_in_this_method": false}, "notes_on_the_results": {"notes": ["The plasma frequency is 1.97 eV in the ab plane and 2.23 along c, with a root mean square of 2.06.", "The resistivity times λ is 40.8 × 10⁻¹⁶ Ω m² in the ab plane and 29.8 along c, with a harmonic mean of 36.3.", "The mean plasma frequency is 1.22 eV for the majority spin and 1.66 eV for the minority spin, which add in squares. In these sums the two spins have 0.21 and 0.51 states per eV and atom, with root-mean-square velocities of 3.18 and 2.76 × 10⁵ m/s. With one relaxation time, the current's spin polarisation is 30%, in favour of the minority spin.", "The remaining notes are on the crystal's structure and ground state.", "The magnetic order is undecided, since a rougher run with opposed spins, which are slight within the atomic spheres, ended near or below parallel spins and wasn't followed up. DFT often gives a metal weak moments that the real one lacks, so this one's may not be real."]}, "run_times": {"this_property": ["r²SCAN single point with band energies, 3 runs (6 atoms, 525 k-points, spin-polarised): from 16 s (bands at 131 k-points) to 24 s (bands at 320 k-points) on 16 vCPUs (AMD EPYC), summing to 59 s.", "BoltzTraP2, band interpolation and Boltzmann transport, 2 runs (6 atoms, 10 bands): 4 s (50 irreducible k-points) and 6 s (131 irreducible k-points) on 4 vCPUs (AMD EPYC).", "Together these used 16 vCPU-minutes."]}}